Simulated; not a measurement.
{"material": "amorphous SiO₂/largely crystalline HfO₂ with an oxide layer of 50% Rb and 50% Tb", "family": "dipole layers between amorphous silica and largely crystalline hafnia", "design": {"dopant": "Rb", "codopant": "Tb", "share": 50}, "added_cations_1e14_per_cm2": {"Rb": 3.63, "Tb": 3.63}, "method": "Learned potentials made this structure. NEP89 quenched the two films, and PET-MAD relaxed them, and then, with every mass set to 25 u, melted the middle of the stack at 5000 K, held it at 3200 K for 4.5 ps, cooled it to 1400 K in 9 ps and then to 100 K, and relaxed it. r²SCAN in our DFT code at 500 eV (PAW, Γ point, dipole correction) then relaxed it for up to 12 steps, towards 0.12 eV/Å. Atoms tagged 0 stayed where the potentials put them, and those tagged 2 moved as one body. The undoped stacks' and crystalline oxides' values were calculated beforehand in our DFT code, with the same PAW files. A threshold shift is the vacuum step of a blank, which is the same stack with a layer of HfO₂, less this stack's. The learned potential is poor for open 4f shells, so it melted Y in place of Tb, and only the DFT relaxation tells the two apart. There Tb is trivalent, with its 4f electrons held in the core, so their levels are left out of the gap.", "check_against_measurements": "This method missed its check: for six elements, differences between mean shifts were 0.32 V off, where 0.25 was allowed and predicting no change gives 0.44. That supports a large change's direction, and not its size. The other quantities are unchecked. No measured shift was compared for Rb. No measured shift was compared for Tb.", "limits": "There is no silicon channel, gate metal or fixed charge, and the layer was put at the interface by hand. The potentials have no explicit long-range electrostatics. PET-MAD's energies favour large dipoles more than r²SCAN's do, so it probably exaggerates differences between layers. The slab's free faces can set its gap. The melt's height is fixed by an assumed volume for each oxide, which the added thickness mostly repeats.", "note": "This is one small glass. Its step scatters from glass to glass by 0.6 to 1.2 V, depending on the layer, so only the mean of many is a prediction. A state's shares are as our DFT code divides it among the atoms, and another division would give other shares.", "caution": "Some of these results are doubtful; see the notes after them.", "zero_of_the_shifts": "The blank only adds HfO₂ to HfO₂, which should shift nothing, yet its vacuum step lies 0.26 ± 0.05 V from that of the stack with no layer, for an unknown cause. So the zero of these shifts is unsure by about that much, and those from the blank were mostly more negative than the measured ones.", "threshold_shift_of_all_cells_V": {"mean": -1.155, "standard_error": 0.095, "cells": 125, "mean_from_the_stack_with_no_layer": -0.887}, "r2SCAN": {"vacuum_step_hafnia_less_silica_eV": -0.546, "slab_gap_eV": 4.008, "highest_filled_state_shares": {"O": 0.94, "Si": 0.04, "Hf": 0.0, "Tb": 0.0, "Rb": 0.02}, "lowest_empty_state_shares": {"O": 0.38, "Si": 0.0, "Hf": 0.62, "Tb": 0.0, "Rb": 0.0}, "threshold_shift_V": -1.129, "largest_force_left_eV_per_angstrom": 0.053, "dopants": {"Rb": {"effective_coordination_number": 6.19, "oxygen_bond_angstrom": 2.967, "share_of_its_oxygens_on_Si": 0.62, "share_of_its_oxygens_on_Hf": 0.46}, "Tb": {"effective_coordination_number": 6.2, "oxygen_bond_angstrom": 2.301, "share_of_its_oxygens_on_Si": 0.27, "share_of_its_oxygens_on_Hf": 0.77}}, "Si_O_Si_bridges": 44, "oxygens_on_one_Si": 8, "O_O_bonds": 0}, "structure_from_the_learned_potentials": {"cell_angstrom": [10.5, 10.5, 30.0], "elements": "O O O Si O O O Si Si Si O O O O Si O O O O O O O O O O Si Si O O O Si Si O Si O O Si O O O Si Si Si O Si O O Si O O O O O O O O Si O Si O O Si Si O Si O Si Si O Si O O O Hf O O Hf O O Hf O O O Hf O O Hf Hf Hf O O Hf Hf O O O Hf Hf O O O O O O O Hf O Hf Hf Hf O O O O O O O Hf O O Hf O O Hf O Hf O O O Hf Hf O Hf O O O O O O O O Hf Hf O Tb O O O Tb Rb O Rb O Rb O Rb O Tb O Tb", "tags": "1001110110101101100000101001101011100010000010100111001000101100001101112212211111121222211122112122221221111212122211112211211111112121122221211111111111111111", "positions_angstrom": [[8.256, 0.132, 12.21], [8.244, 7.063, 5.472], [1.873, 1.411, 7.292], [2.824, 4.146, 12.515], [1.56, 5.25, 12.615], [2.127, 6.176, 10.467], [1.326, 9.439, 7.561], [8.24, 6.393, 11.428], [0.158, 3.054, 9.658], [7.905, 9.722, 8.768], [7.641, 3.057, 16.532], [9.821, 8.393, 6.751], [7.996, 7.998, 11.562], [2.027, 2.708, 12.741], [4.308, 3.884, 6.681], [1.391, 0.205, 12.034], [7.826, 1.295, 14.526], [9.495, 9.501, 9.098], [7.973, 9.884, 5.557], [5.726, 4.216, 5.958], [7.394, 2.097, 5.825], [3.8, 10.243, 7.786], [10.176, 1.516, 13.444], [7.485, 3.846, 7.874], [7.695, 5.847, 9.921], [7.238, 3.66, 6.261], [0.405, 1.994, 7.041], [1.742, 3.398, 9.451], [7.412, 5.664, 12.574], [1.698, 5.361, 8.028], [4.617, 9.131, 13.596], [2.68, 9.256, 8.408], [3.674, 3.931, 11.03], [2.133, 9.345, 11.609], [0.027, 2.278, 11.051], [7.784, 0.582, 7.887], [1.443, 4.853, 6.497], [3.001, 4.612, 5.986], [6.375, 3.47, 14.204], [8.394, 4.509, 5.483], [8.338, 4.94, 8.732], [3.43, 1.327, 7.681], [1.965, 6.646, 8.967], [0.536, 7.417, 9.024], [7.286, 9.436, 11.689], [4.382, 4.26, 8.285], [9.53, 4.21, 9.625], [0.031, 8.687, 8.153], [7.431, 8.528, 7.729], [2.407, 9.5, 10.004], [3.509, 9.218, 12.416], [4.663, 7.672, 14.326], [0.649, 3.451, 6.404], [0.347, 5.81, 5.694], [6.994, 9.838, 10.108], [4.195, 2.248, 6.594], [9.213, 5.822, 6.009], [9.158, 5.789, 7.636], [6.86, 2.411, 15.276], [9.852, 1.128, 6.161], [9.898, 6.233, 11.539], [0.836, 1.686, 12.326], [8.248, 0.815, 6.333], [3.086, 7.684, 8.348], [8.273, 8.459, 6.314], [10.147, 2.132, 8.436], [1.009, 6.443, 11.658], [3.394, 3.462, 9.5], [3.798, 1.894, 9.153], [8.946, 0.422, 13.691], [1.24, 8.023, 12.02], [4.291, 10.141, 14.836], [9.354, 0.922, 22.252], [5.431, 9.759, 22.953], [2.398, 9.716, 16.674], [4.157, 2.616, 24.15], [5.63, 6.08, 22.64], [10.462, 9.667, 20.214], [9.727, 7.77, 21.812], [4.344, 4.187, 19.978], [6.33, 4.659, 18.881], [9.185, 3.852, 22.03], [10.498, 0.879, 18.326], [3.05, 7.642, 23.896], [1.859, 6.101, 16.584], [1.262, 4.292, 22.457], [5.524, 2.546, 22.61], [7.984, 0.88, 23.788], [0.593, 6.289, 22.44], [5.177, 9.438, 20.656], [5.086, 7.979, 17.981], [3.888, 0.811, 20.065], [2.81, 4.295, 23.759], [3.611, 9.597, 24.345], [4.586, 5.618, 16.413], [7.5, 6.653, 21.581], [0.192, 2.491, 22.717], [1.42, 9.64, 18.507], [6.23, 8.028, 23.442], [7.079, 5.867, 24.137], [4.016, 4.2, 22.114], [6.545, 4.265, 22.233], [2.815, 2.635, 20.324], [8.944, 9.401, 23.75], [1.356, 8.237, 22.987], [9.16, 7.886, 19.791], [0.133, 2.146, 20.619], [3.742, 0.876, 16.486], [1.166, 6.18, 18.618], [8.205, 7.501, 23.311], [3.102, 5.352, 18.862], [9.353, 2.55, 24.269], [2.487, 7.824, 18.453], [1.679, 2.625, 24.322], [1.781, 6.051, 24.201], [1.334, 0.634, 22.781], [2.55, 0.971, 18.433], [6.395, 9.37, 19.069], [7.509, 7.597, 18.647], [1.775, 6.701, 20.685], [10.442, 9.73, 22.188], [4.084, 7.67, 22.238], [1.073, 4.093, 18.028], [3.063, 4.337, 16.913], [6.368, 10.437, 24.528], [6.207, 6.255, 17.597], [2.658, 9.626, 20.186], [5.359, 2.374, 20.451], [7.597, 0.328, 18.316], [3.582, 7.636, 20.187], [1.261, 2.419, 19.08], [7.983, 9.52, 20.41], [8.116, 4.193, 23.635], [4.933, 6.133, 20.557], [6.647, 0.818, 22.223], [9.811, 5.894, 19.693], [8.15, 2.609, 19.603], [6.878, 2.632, 24.118], [9.509, 5.926, 23.647], [4.034, 0.82, 22.274], [4.235, 5.908, 24.159], [9.007, 0.848, 19.762], [2.91, 1.016, 23.921], [4.973, 0.352, 18.361], [3.411, 7.726, 16.347], [9.35, 9.622, 14.453], [6.028, 9.397, 12.74], [4.26, 3.207, 18.094], [5.824, 5.552, 14.214], [6.87, 2.894, 11.567], [7.124, 6.373, 15.931], [7.111, 9.35, 15.811], [5.627, 1.608, 16.054], [9.88, 7.035, 14.886], [3.892, 4.606, 13.576], [10.249, 2.495, 15.952], [10.496, 7.999, 18.261], [8.075, 4.662, 20.346], [2.718, 2.516, 16.047], [6.43, 2.339, 18.18]]}, "structure_after_r2SCAN": {"cell_angstrom": [10.5, 10.5, 30.0], "elements": "O O O Si O O O Si Si Si O O O O Si O O O O O O O O O O Si Si O O O Si Si O Si O O Si O O O Si Si Si O Si O O Si O O O O O O O O Si O Si O O Si Si O Si O Si Si O Si O O O Hf O O Hf O O Hf O O O Hf O O Hf Hf Hf O O Hf Hf O O O Hf Hf O O O O O O O Hf O Hf Hf Hf O O O O O O O Hf O O Hf O O Hf O Hf O O O Hf Hf O Hf O O O O O O O O Hf Hf O Tb O O O Tb Rb O Rb O Rb O Rb O Tb O Tb", "tags": "1001110110101101100000101001101011100010000010100111001000101100001101112212211111121222211122112122221221111212122211112211211111112121122221211111111111111111", "positions_angstrom": [[8.572, -0.029, 12.08], [8.244, 7.063, 5.472], [1.873, 1.411, 7.292], [2.981, 4.13, 12.549], [1.804, 5.324, 12.682], [2.217, 6.172, 10.446], [1.326, 9.439, 7.561], [8.446, 6.317, 11.384], [0.194, 3.037, 9.661], [7.905, 9.722, 8.768], [7.956, 2.858, 16.271], [9.821, 8.393, 6.751], [8.226, 7.914, 11.454], [2.108, 2.746, 12.718], [4.308, 3.884, 6.681], [1.721, 0.213, 12.072], [8.085, 0.992, 14.389], [9.495, 9.501, 9.098], [7.973, 9.884, 5.557], [5.726, 4.216, 5.958], [7.394, 2.097, 5.825], [3.8, 10.243, 7.786], [10.391, 1.38, 13.408], [7.485, 3.846, 7.874], [7.76, 5.866, 9.909], [7.238, 3.66, 6.261], [0.405, 1.994, 7.041], [1.768, 3.418, 9.453], [7.678, 5.529, 12.516], [1.698, 5.361, 8.028], [4.878, 8.899, 13.443], [2.68, 9.256, 8.408], [3.741, 3.949, 11.026], [2.324, 9.302, 11.604], [0.14, 2.194, 11.028], [7.784, 0.582, 7.887], [1.443, 4.853, 6.497], [3.001, 4.612, 5.986], [6.609, 3.153, 13.968], [8.394, 4.509, 5.483], [8.338, 4.94, 8.732], [3.43, 1.327, 7.681], [1.965, 6.646, 8.967], [0.536, 7.417, 9.024], [7.516, 9.332, 11.625], [4.382, 4.26, 8.285], [9.525, 4.165, 9.636], [0.031, 8.687, 8.153], [7.431, 8.528, 7.729], [2.431, 9.5, 9.993], [3.762, 9.033, 12.263], [4.972, 7.415, 14.108], [0.649, 3.451, 6.404], [0.347, 5.81, 5.694], [7.041, 9.808, 10.12], [4.195, 2.248, 6.594], [9.213, 5.822, 6.009], [9.158, 5.789, 7.636], [7.144, 2.147, 15.072], [9.852, 1.128, 6.161], [10.096, 6.144, 11.501], [1.02, 1.641, 12.29], [8.248, 0.815, 6.333], [3.086, 7.684, 8.348], [8.273, 8.459, 6.314], [10.147, 2.132, 8.436], [1.178, 6.441, 11.687], [3.424, 3.466, 9.51], [3.798, 1.894, 9.153], [9.248, 0.197, 13.58], [1.38, 8.025, 12.034], [4.611, 9.905, 14.665], [9.976, 0.463, 22.021], [6.053, 9.3, 22.722], [2.852, 9.278, 16.497], [4.779, 2.157, 23.919], [6.252, 5.621, 22.409], [11.02, 9.224, 19.987], [10.343, 7.326, 21.594], [4.892, 3.734, 19.751], [6.836, 4.168, 18.666], [9.793, 3.384, 21.795], [11.073, 0.45, 18.095], [3.672, 7.183, 23.666], [2.332, 5.668, 16.4], [1.884, 3.833, 22.226], [6.146, 2.087, 22.379], [8.606, 0.421, 23.557], [1.214, 5.83, 22.209], [5.776, 8.996, 20.46], [5.546, 7.507, 17.945], [4.472, 0.34, 19.876], [3.432, 3.836, 23.528], [4.233, 9.138, 24.114], [5.068, 5.236, 16.26], [8.126, 6.217, 21.332], [0.814, 2.031, 22.486], [1.952, 9.18, 18.339], [6.851, 7.569, 23.211], [7.701, 5.408, 23.906], [4.638, 3.74, 21.883], [7.166, 3.806, 22.002], [3.397, 2.162, 20.137], [9.566, 8.942, 23.519], [1.978, 7.778, 22.756], [9.689, 7.417, 19.611], [0.735, 1.686, 20.39], [4.147, 0.524, 16.354], [1.712, 5.73, 18.482], [8.827, 7.042, 23.08], [3.684, 4.931, 18.639], [9.975, 2.09, 24.038], [2.989, 7.378, 18.271], [2.301, 2.166, 24.091], [2.402, 5.592, 23.97], [1.956, 0.174, 22.55], [3.114, 0.483, 18.276], [6.975, 8.931, 18.87], [8.041, 7.127, 18.455], [2.388, 6.222, 20.479], [11.063, 9.271, 21.957], [4.706, 7.21, 22.007], [1.633, 3.675, 17.883], [3.532, 3.92, 16.685], [6.99, 9.978, 24.297], [6.681, 5.824, 17.464], [3.243, 9.153, 19.998], [5.954, 1.917, 20.206], [8.173, -0.117, 18.08], [4.215, 7.192, 19.932], [1.861, 1.966, 18.868], [8.552, 9.077, 20.19], [8.738, 3.734, 23.404], [5.547, 5.665, 20.327], [7.269, 0.359, 21.992], [10.389, 5.441, 19.533], [8.776, 2.174, 19.297], [7.5, 2.173, 23.887], [10.131, 5.466, 23.416], [4.656, 0.361, 22.043], [4.857, 5.449, 23.928], [9.597, 0.404, 19.52], [3.531, 0.557, 23.69], [5.544, -0.116, 18.162], [3.842, 7.289, 16.189], [9.686, 9.377, 14.281], [6.296, 9.258, 12.674], [4.712, 2.727, 17.854], [6.143, 5.281, 14.117], [7.389, 2.63, 11.443], [7.519, 6.088, 15.769], [7.389, 9.03, 15.573], [5.999, 1.289, 15.886], [10.281, 6.854, 15.068], [4.051, 4.422, 13.668], [10.57, 2.322, 15.909], [11.014, 7.53, 18.072], [8.636, 4.192, 20.119], [3.057, 2.095, 15.889], [6.946, 1.883, 17.982]]}, "notes_on_the_results": {"known_limit": "Where our DFT code holds a lanthanide's 4f shell in the core, it uses pslibrary's PAW files with an added f projector. That projector was set by agreement with VASP, so a repeat in VASP isn't wholly independent. "}, "run_times": ["melt and quench of 2 cells with the learned potential PET-MAD, 64 runs (160 atoms): 2,003 to 4,885 s each on 4 vCPUs (AMD EPYC, Intel Xeon).", "r²SCAN relaxation in our DFT code, 125 runs (160 atoms): 117 to 984 s each on 16 vCPUs (AMD EPYC, Intel Xeon).", "HSE06 single point in our DFT code, 4 runs (160 atoms): 508 to 634 s each on 16 vCPUs (AMD EPYC)."]}